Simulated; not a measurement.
{"formula": "FePd5Zn4", "space_group": "P4/mmm", "property": "magnetocrystalline anisotropy and orbital moments", "method": {"name": "r²SCAN with spin–orbit coupling, in the projected form, by second variation, summed by tetrahedra", "program": "dft", "known_error": "On 20 ferromagnetic metals in our tests, given their measured structures and orders, it had the measured easy direction for 16 and the anisotropy constant within a factor of two for 10, but another order can reverse its sign. r²SCAN has no unique form for spins that can tilt. On 60 random magnets with small cells, in the DFT code but with smearing, older PAW data and coarser k-meshes, the spin–orbit part in its multicollinear form, which we trust less, differed from the projected form's by a median of 21%, and had the other sign for 6. In the projected form, second variation came within 10% of self-consistent runs for 56 of the 58 of those that had both."}, "notes": ["These values belong to the calculated collinear order, which may well not be the real one, and another order would have others.", "The anisotropy is for 0 K, and includes the dipolar energy. We haven't tested the orbital moments against measurements.", "An element's sites are numbered as they come in the structure.", "The remaining notes are on the crystal's structure and ground state.", "r²SCAN puts the magnetic metals Cr, Fe and Co too low in energy beside many of their compounds, so one that has been made can seem unstable, most of all where that element is among its competing phases.", "r²SCAN can give a metal moments that are too large, or that the real one lacks, and can choose the wrong order."], "caution": "The crystal's structure or ground state is in some doubt; see the notes after the results.", "structure": {"cell": {"a": 2.878, "c": 16.827}, "sites": [["Fe", "1a", 0, 0, 0], ["Pd", "1d", 0.5, 0.5, 0.5], ["Pd", "2h", 0.5, 0.5, 0.1001], ["Pd", "2h", 0.5, 0.5, 0.3002], ["Zn", "2g", 0, 0, 0.2004], ["Zn", "2g", 0, 0, 0.4001]], "relaxed_in": "r²SCAN", "starting_structure": "a calculated one from the Alexandria database"}, "values": {"anisotropy_constant_MJ_per_m3": -0.41, "anisotropy_energy_meV_per_magnetic_atom": -0.36, "easy_plane_at_right_angles_to": "c", "direction_is_clear_of_the_k_point_error": true, "field_that_turns_it_out_of_the_plane_T": 3.3, "spin_magnetisation_T": 0.31, "orbital_moments_μB": {"spins along c": {"Fe": 0.057, "Pd2": 0.021}, "spins along a": {"Fe": 0.05, "Pd2": 0.021}}}, "ground_state": {"method": "r²SCAN", "program": "dft", "energy_above_hull_meV_per_atom": 14, "magnetic_order": "ferromagnetic", "kind_of_order_is_decided_in_this_method": false}, "notes_on_the_results": {"notes": ["Spin–orbit coupling is added to the collinear state by second variation. In r²SCAN the spin moments within atomic spheres are Fe 3.40, Pd2 0.19 μB.", "The spins lie in the plane at right angles to c. Along c they cost 0.358 meV per magnetic atom more, so K = −0.41 MJ/m³, to within about 0.03 from the k-points and how they are summed.", "In meV per magnetic atom, the energy along a less that along c is made of −0.225 from spin–orbit coupling in second variation with smearing, +0.014 from removing the smearing and −0.147 from the dipolar fields between the atoms (without a sample's shape). Half the change in each element's spin–orbit energy is Fe +0.057, Pd −0.293, Zn +0.013. That splits what two elements cause together equally between them, and would add up to the first part if second order were exact.", "Orbital moments are means over a site's atoms, projected on orthogonalised (Löwdin) atomic orbitals, in second variation, and positive where parallel to the atom's spin.", "As a magnet it has no easy axis, and so no magnetic hardness.", "The dipolar part is summed over the spin density of the run without spin–orbit coupling. It leaves out each atom's field on itself, taking an atom to be all the points that lie nearest to it. With touching spheres as the atoms, it would be −0.146 meV per magnetic atom, in place of −0.147.", "In its projected form, r²SCAN sees the spin density only along the direction that is being tested, so a tilt of the spins away from that direction has no exchange field.", "The finest k-mesh has 4,056 points. The directions' energies are summed on it by tetrahedra, which have no smearing but converge more slowly with the k-mesh. The density, the spin and orbital moments and the elements' shares have a Gaussian smearing of 0.1 eV. The PAW data and the cutoff, of 561 eV, are the defaults of the DFT code.", "The remaining notes are on the crystal's structure and ground state.", "The magnetic order is undecided, since the lowest states are too close to rank with confidence.", "The magnetic order is in doubt, since the runs that ranked the orders may have filled the orbitals differently."]}, "run_times": {"this_property": ["r²SCAN single point (10 atoms, 507 k-points, spin-polarised): 96 s on 4 vCPUs (Intel Xeon).", "NumPy and SciPy, dipolar sum over the spin density: 14 s on 4 vCPUs (Intel Xeon).", "r²SCAN single point with force-theorem magnetic anisotropy, continued from the converged state (10 atoms, 507 k-points, 4,056-point k-mesh for the non-self-consistent bands, spin-polarised): 14 min on 4 vCPUs (Intel Xeon).", "Together these used 65 vCPU-minutes."]}}